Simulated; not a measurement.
{"formula": "Ni3Au2In2", "space_group": "R-3m", "property": "relaxed structure and formation energy", "method": {"name": "r²SCAN", "program": "dft", "known_error": "On alloys and other crystals with few anions or none in our tests, it missed measured formation enthalpies by 0.05 eV per atom and volumes by 1.5% on average. Its competing phases and elements may have used any of our builds. Put on one zero, their energies agreed within 0.13 meV per atom in nine of ten, but about one magnetic run in fifty ended in another state."}, "notes": ["A learned potential took the relaxation's first steps, and DFT finished it. No distortion of lower symmetry was looked for, except any that an order of spins or orbitals brings, so the crystal may be unstable against one.", "The values with spin–orbit coupling rest on a further run, with no atom moved. All the others leave it out.", "The hull is built from a list of measured and predicted phases of these elements, in the same method. Most of those were relaxed by a learned potential and then loosely by DFT, which in a few left the potential's cell as it was.", "In our tests the cohesive energies of 22 transition metals missed by 0.4 eV per atom on average, and a compound carries its elements' errors in proportion.", "The states at the Fermi level are averaged over about 0.1 eV.", "A label such as Ni1 counts that element's sites, in the structure's order.", "The formation energy is relative to ferromagnetic fcc Ni, fcc Au and tetragonal In.", "Our list of phases has no other structure of this formula, so none was compared."], "values": {"formation_energy_eV_per_atom": -0.052, "energy_above_hull_meV_per_atom": 108, "cohesive_energy_eV_per_atom": 3.71, "band_gap_eV": 0.0, "states_at_fermi_level_per_eV_per_atom": 0.55, "unenhanced_sommerfeld_coefficient_mJ_per_K2_per_mol_of_atoms": 1.29, "density_g_per_cm3": 12.06, "volume_Å3_per_atom": 15.73, "magnetic_order": "none", "formation_energy_with_spin_orbit_eV_per_atom": -0.062, "band_gap_with_spin_orbit_eV": 0.0, "states_at_fermi_level_with_spin_orbit_per_eV_per_atom": 0.56, "dimensions_of_bonding": 3, "is_polar": false, "nearest_neighbours_Å": {"Ni–In": 2.53, "Ni–Au": 2.61}, "neighbours": {"Ni1": "2 Au at 2.63 Å, 6 In at 2.75 Å and 6 Ni at 2.92 Å", "Ni2": "4 In (3 at 2.53 and 1 at 2.65 Å), 4 Au (1 at 2.61 and 3 at 2.75 Å) and 3 Ni at 2.92 Å", "Au": "5 Ni (1 at 2.61, 1 at 2.63 and 3 at 2.75 Å), 3 Au at 2.91 Å and 3 In at 2.92 Å", "In": "7 Ni (3 at 2.53, 1 at 2.65 and 3 at 2.75 Å) and 3 Au at 2.92 Å"}, "shortest_distances_of_other_pairs_Å": {"In–In": 3.39}, "lowest_mixture_of_other_formulas": [{"formula": "AuIn", "space_group": "Cmcm", "share_of_atoms": 0.571, "formation_energy_eV_per_atom": -0.28, "structure_is_from": "our own calculations"}, {"formula": "Ni", "share_of_atoms": 0.429}], "energy_above_that_mixture_meV_per_atom": 108}, "structure": {"cell": {"a": 4.342, "c": 20.233}, "sites": [["Ni", "3a", 0, 0, 0], ["Ni", "6c", 0, 0, 0.2589], ["Au", "6c", 0, 0, 0.1301], ["In", "6c", 0, 0, 0.3897]], "relaxed_in": "r²SCAN", "before_relaxation": {"source": "a calculated one from the Alexandria database", "space_group": "R-3m", "cell": {"a": 4.395, "c": 20.49}, "sites": [["Ni", "3a", 0, 0, 0], ["Ni", "6c", 0, 0, 0.2597], ["Au", "6c", 0, 0, 0.1305], ["In", "6c", 0, 0, 0.3904]]}}, "notes_on_the_results": {"notes": ["No lower state came from starting with parallel or opposed spins."]}, "run_times": {"relaxation_and_ground_state": ["The learned potential PET-OMat, first guess at the structure, which DFT may not use (7 atoms): 12 s on 4 vCPUs (AMD EPYC).", "r²SCAN single point, 12 runs: from 5 s (7 atoms, 338 k-points, light settings) to 23 s (14 atoms, 169 k-points, spin-polarised, light settings) on 4 vCPUs (AMD EPYC), summing to 2.5 min.", "r²SCAN single point (14 atoms, 196 k-points, spin-polarised, light settings): 16 s on 16 vCPUs (AMD EPYC).", "r²SCAN relaxation (7 atoms, 392 k-points, 5 steps): 13 s on 4 vCPUs (AMD EPYC).", "r²SCAN single point with band energies (7 atoms, 500 k-points, bands at 213 k-points): 21 s on 4 vCPUs (AMD EPYC).", "r²SCAN single point with density of states (7 atoms, 196 k-points, 1,568-point k-mesh for the density of states): 17 s on 4 vCPUs (AMD EPYC).", "r²SCAN+SOC single point with density of states (7 atoms, 196 k-points, 1,568-point k-mesh for the density of states): 11 s on 16 vCPUs (AMD EPYC).", "Together these used 21 vCPU-minutes."]}}